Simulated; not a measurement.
{"subject": "Diffusion of Ru along the Σ3 (112)[1-10] symmetric tilt boundary of Ir (fcc)", "series": ["Solutes and the host's own atoms diffusing along the Σ3 (112)[1-10] symmetric tilt boundary of Ir (fcc), in which the moving element changes", "Diffusion of Ru along grain boundaries of Ir (fcc), in which the boundary changes", "Diffusion of Ru along the Σ3 (112)[1-10] symmetric tilt boundary of metals, in which the host changes"], "method": "Plane-wave PAW r²SCAN, at a cutoff of 570 eV, with no spin–orbit coupling, zero-point energy, tunnelling or entropy. The periodic cell has 128 sites and one defect, 8.6 Å from its images. Its size is fixed, as are the atoms at its second boundary, 12.8 Å away. The perfect crystal's cell has 108 sites, and meshes that are about as dense. A learned potential proposed the defect's forms and the hops between them, some of several atoms at once, within about 4.5 Å of the boundary. An optimiser of ours then relaxed on r²SCAN's forces the forms that might be lowest, and the forms and saddles of the lowest routes, aiming at 0.03 eV/Å, on 5 k-points and with a Gaussian smearing of 0.25 eV. Those runs had no spin. It passed by those of the host's hops that the potential, corrected by the case's DFT results, put about 0.3 eV or more under their route's top. Hops in which atoms pass from site to site in a ring round the cell were left out. Each relaxed hop was traced from end to end, in steps that move no atom by more than about 1 Å, so a short one may have no points but its ends and its top. No frequencies were calculated. Each energy is a single point on 31 k-points, with a search for lower electronic states, extrapolated from a smearing of 0.15 eV. There the program solves a few k-points and interpolates to the rest, and the search's trials take a coarser mesh. The other methods are such single points on r²SCAN's deciding structures, on 31 k-points, scaled to their own volume of Ir: PBEsol (360 eV, lengths × 0.9959) and RPBE (360 eV, lengths × 1.011). Lengths, charges and moments are r²SCAN's. A route is a chain of hops that carries Ru on without end, at least partly along the named direction, and its migration barrier is its highest point over that defect's lowest form. A guest and its vacancy or extra atom travel together, within about half the cell's width, so routes on which they part are left out. Each activation energy counts from the lowest state in its own cell, so where the boundary binds the mover it can have a higher one than the crystal and still carry more. An activation energy adds the cost of forming that defect from the lowest state of Ru in the same cell, with the host's atoms taken from or given to the perfect crystal.", "known_errors": "In random cases without a gap, a second search, twice as hard and on another potential, changed the easiest direction's value by 0.03 eV on average (2% of the mean value), and by over 0.1 eV in 4 of 32, and the other direction's by 0.02 eV on average (1% of the mean value), and by over 0.1 eV in 3 of 32. In tests, mostly of metals' grain boundaries, a new search in a cell of about twice the area changed the easiest direction's value by 0.15 eV on average (8% of the mean value), and by over 0.1 eV in 7 of 12, and the other direction's by 0.13 eV on average (6% of the mean value), and by over 0.1 eV in 3 of 11. One ordered boundary or interface at 0 K isn't a real one, which is more disordered and has many routes.", "lab_check": "This sort missed its lab check, of activation energies in metals. Differences between guests in one metal were off by 0.41 eV, or 148% of their measured size. Differences between metals' self-diffusion were off by 0.50 eV, or 54% of their measured size. Most guests' measurements are of the triple product, which includes segregation, and were compared with the route's top over the guest in the perfect crystal. The median of three of our higher-energy boundaries stood for a polycrystal. Each was taken in its easiest direction, though a real polycrystal needs the harder ones too.", "clean_boundary": {"method": "r²SCAN", "crystal": "fcc", "sigma": 3, "disorientation_deg": 60.0, "energy_J_m2": 0.97, "excess_volume_A": 0.23, "work_of_separation_J_m2": 4.98, "roomiest_hole_radius_A": 2.07, "roomiest_hole_radius_in_the_bulk_A": 1.92, "repeat_in_coincidence_cells": 1, "found_by": "A search of 2,336 trials on interatomic potentials, ranked by the learned PET-MAD, varied the grains' slide, the boundary's number of atoms and its repeat, at the crystal's composition. r²SCAN relaxed the lowest candidates, and this is the lowest of those that ended soundly, or the simplest that ties with it."}, "doubts": ["Some of these results are doubtful; see the notes after them."], "in_the_perfect_crystal": [{"defect": "Ru on a site", "searched": {"PET-MAD": {"starts": 5, "forms": 1}, "r²SCAN": {"forms": 1}}, "forms": [{"form": "A", "Ru": {"neighbours_A": {"Ir": [2.71, 2.71, 2.71, 2.71, 2.71, 2.71, 2.71, 2.71, 2.71, 2.71, 2.71, 2.71]}, "next_atom_beyond_those_A": 3.84, "Voronoi_volume_A3": 14.0, "from_the_nearest_Ir_site_A": 0.0, "Bader_charge_e": 0.38}, "over_the_lowest_form_eV": {"r²SCAN": 0.0}}], "lowest_form_over_the_lowest_state_of_Ru_here_eV": {"r²SCAN": 0.0, "PBEsol": 0.0, "RPBE": 0.0}}, {"defect": "Ru in place of Ir, with one Ir vacancy", "searched": {"PET-MAD": {"starts": 20, "forms": 5, "paths": 9}, "r²SCAN": {"forms": 5, "paths": 2}}, "forms": [{"form": "A", "Ru": {"neighbours_A": {"Ir": [2.7, 2.7, 2.7, 2.7, 2.71, 2.71, 2.72, 2.72, 2.72, 2.72, 2.73, 2.73]}, "next_atom_beyond_those_A": 3.83, "Voronoi_volume_A3": 14.1, "from_the_nearest_Ir_site_A": 0.02, "Bader_charge_e": 0.4}, "emptiest_Ir_site_before_it_was_emptied": {"neighbours_A": {"Ir": [2.72, 2.72, 2.72, 2.72, 2.72, 2.72, 2.72, 2.72, 2.72, 2.72, 2.72, 2.72]}, "next_atom_beyond_those_A": 3.84, "Voronoi_volume_A3": 14.2}, "nearest_atom_to_that_site_now_A": 2.68, "Ru_to_that_A": 5.42, "over_the_lowest_form_eV": {"r²SCAN": 0.0}}, {"form": "B", "Ru": {"neighbours_A": {"Ir": [2.71, 2.71, 2.71, 2.71, 2.71, 2.71, 2.71, 2.71, 2.71, 2.71, 2.73, 2.73]}, "next_atom_beyond_those_A": 3.84, "Voronoi_volume_A3": 14.1, "from_the_nearest_Ir_site_A": 0.0, "Bader_charge_e": 0.38}, "emptiest_Ir_site_before_it_was_emptied": {"neighbours_A": {"Ir": [2.72, 2.72, 2.72, 2.72, 2.72, 2.72, 2.72, 2.72, 2.72, 2.72, 2.72, 2.72]}, "next_atom_beyond_those_A": 3.84, "Voronoi_volume_A3": 14.2}, "nearest_atom_to_that_site_now_A": 2.68, "Ru_to_that_A": 6.08, "over_the_lowest_form_eV": {"r²SCAN": 0.03}}, {"form": "C", "Ru": {"neighbours_A": {"Ir": [2.67, 2.68, 2.68, 2.68, 2.69, 2.69, 2.7, 2.72, 2.72, 2.72, 2.72]}, "next_atom_beyond_those_A": 3.8, "Voronoi_volume_A3": 14.9, "from_the_nearest_Ir_site_A": 0.02, "Bader_charge_e": 0.39}, "emptiest_Ir_site_before_it_was_emptied": {"neighbours_A": {"Ir": [2.72, 2.72, 2.72, 2.72, 2.72, 2.72, 2.72, 2.72, 2.72, 2.72, 2.72, 2.72]}, "next_atom_beyond_those_A": 3.84, "Voronoi_volume_A3": 14.2}, "nearest_atom_to_that_site_now_A": 2.67, "Ru_to_that_A": 2.7, "over_the_lowest_form_eV": {"r²SCAN": 0.14}}], "lowest_form_over_the_lowest_state_of_Ru_here_eV": {"r²SCAN": 1.66, "PBEsol": 1.9, "RPBE": 1.57}, "main_hops": [{"hop": 1, "between_forms": ["C", "C"], "atoms_that_move_A": [["Ru", 2.68]], "Ru_at_the_top": {"neighbours_A": {"Ir": [2.47, 2.47, 2.47, 2.47, 2.92, 2.92, 2.93, 2.93]}, "next_atom_beyond_those_A": 3.58, "Voronoi_volume_A3": 17.6, "Bader_charge_e": 0.53, "moment_muB": 1.6}, "top_over_its_two_ends_eV": {"r²SCAN": [2.61, 2.61]}, "top_over_the_lowest_form_eV": {"r²SCAN": 2.76}}], "lowest_route_in_any_direction": {"hops_in_a_repeat": 4, "repeat_A": 2.72, "highest_hop": 1, "migration_barrier_eV": {"r²SCAN": 2.76, "PBEsol": 3.0, "RPBE": 2.68}}}, {"defect": "Ru as an interstitial, or on a site beside an interstitial Ir atom", "not_calculated": "The learned potential put this defect's forms, and any routes that it found, over 1 eV above another's."}], "at_the_boundary": [{"defect": "Ru on a site", "searched": {"PET-MAD": {"starts": 22, "forms": 6}, "r²SCAN": {"forms": 5}}, "forms": [{"form": "A", "Ru": {"height_A": 4.39, "neighbours_A": {"Ir": [2.68, 2.68, 2.69, 2.71, 2.71, 2.72, 2.72, 2.72, 2.72, 2.73, 2.73, 2.77]}, "next_atom_beyond_those_A": 3.74, "Voronoi_volume_A3": 14.1, "from_the_nearest_Ir_site_A": 0.01, "Bader_charge_e": 0.39}, "over_the_lowest_form_eV": {"r²SCAN": 0.0}}, {"form": "B", "Ru": {"height_A": 2.83, "neighbours_A": {"Ir": [2.65, 2.65, 2.66, 2.7, 2.7, 2.7, 2.71, 2.71, 2.73, 2.74, 2.74, 2.74]}, "next_atom_beyond_those_A": 3.8, "Voronoi_volume_A3": 13.9, "from_the_nearest_Ir_site_A": 0.01, "Bader_charge_e": 0.37}, "over_the_lowest_form_eV": {"r²SCAN": 0.03}}], "lowest_form_over_the_lowest_state_of_Ru_here_eV": {"r²SCAN": 0.0, "PBEsol": 0.0, "RPBE": 0.0}}, {"defect": "Ru in place of Ir, with one Ir vacancy", "searched": {"PET-MAD": {"starts": 148, "forms": 130, "paths": 309}, "r²SCAN": {"forms": 25, "paths": 16, "further_tops_looked_at": 3}}, "forms": [{"form": "A", "Ru": {"height_A": 3.7, "neighbours_A": {"Ir": [2.68, 2.68, 2.68, 2.68, 2.69, 2.69, 2.7, 2.72, 2.72, 2.74, 2.74, 2.78]}, "next_atom_beyond_those_A": 3.76, "Voronoi_volume_A3": 14.0, "from_the_nearest_Ir_site_A": 0.01, "Bader_charge_e": 0.4}, "emptiest_Ir_site_before_it_was_emptied": {"height_A": 3.7, "neighbours_A": {"Ir": [2.69, 2.69, 2.69, 2.69, 2.7, 2.7, 2.7, 2.72, 2.72, 2.75, 2.75, 2.8]}, "next_atom_beyond_those_A": 3.77, "Voronoi_volume_A3": 14.2}, "nearest_atom_to_that_site_now_A": 2.62, "Ru_to_that_A": 5.44, "over_the_lowest_form_eV": {"r²SCAN": 0.0}}, {"form": "B", "Ru": {"height_A": 4.39, "neighbours_A": {"Ir": [2.68, 2.68, 2.7, 2.7, 2.71, 2.71, 2.71, 2.71, 2.72, 2.73, 2.74, 2.76]}, "next_atom_beyond_those_A": 3.74, "Voronoi_volume_A3": 14.1, "from_the_nearest_Ir_site_A": 0.0, "Bader_charge_e": 0.38}, "emptiest_Ir_site_before_it_was_emptied": {"height_A": 3.7, "neighbours_A": {"Ir": [2.69, 2.69, 2.69, 2.69, 2.7, 2.7, 2.7, 2.72, 2.72, 2.75, 2.75, 2.8]}, "next_atom_beyond_those_A": 3.77, "Voronoi_volume_A3": 14.2}, "nearest_atom_to_that_site_now_A": 2.61, "Ru_to_that_A": 4.69, "over_the_lowest_form_eV": {"r²SCAN": 0.04}}, {"form": "C", "Ru": {"height_A": 2.83, "neighbours_A": {"Ir": [2.64, 2.65, 2.65, 2.69, 2.7, 2.7, 2.72, 2.72, 2.73, 2.73, 2.74, 2.74]}, "next_atom_beyond_those_A": 3.79, "Voronoi_volume_A3": 13.9, "from_the_nearest_Ir_site_A": 0.01, "Bader_charge_e": 0.36}, "emptiest_Ir_site_before_it_was_emptied": {"height_A": 3.7, "neighbours_A": {"Ir": [2.69, 2.69, 2.69, 2.69, 2.7, 2.7, 2.7, 2.72, 2.72, 2.75, 2.75, 2.8]}, "next_atom_beyond_those_A": 3.77, "Voronoi_volume_A3": 14.2}, "nearest_atom_to_that_site_now_A": 2.62, "Ru_to_that_A": 4.72, "over_the_lowest_form_eV": {"r²SCAN": 0.06}}, {"form": "D", "Ru": {"height_A": 0.53, "neighbours_A": {"Ir": [2.58, 2.58, 2.66, 2.67, 2.67, 2.67, 2.68, 2.7, 2.7]}, "next_atom_beyond_those_A": 3.45, "Voronoi_volume_A3": 16.6, "from_the_nearest_Ir_site_A": 0.03, "Bader_charge_e": 0.39}, "emptiest_Ir_site_before_it_was_emptied": {"height_A": 2.01, "neighbours_A": {"Ir": [2.69, 2.69, 2.69, 2.72, 2.72, 2.72, 2.72, 2.74, 2.74, 2.77, 2.8]}, "next_atom_beyond_those_A": 3.81, "Voronoi_volume_A3": 15.3}, "nearest_atom_to_that_site_now_A": 2.67, "Ru_to_that_A": 2.77, "over_the_lowest_form_eV": {"r²SCAN": 0.57}}, {"form": "E", "Ru": {"height_A": 0.53, "neighbours_A": {"Ir": [2.6, 2.61, 2.65, 2.66, 2.66, 2.67, 2.7, 2.7, 2.72, 2.78]}, "next_atom_beyond_those_A": 3.48, "Voronoi_volume_A3": 15.0, "from_the_nearest_Ir_site_A": 0.02, "Bader_charge_e": 0.38}, "emptiest_Ir_site_before_it_was_emptied": {"height_A": 2.01, "neighbours_A": {"Ir": [2.69, 2.69, 2.69, 2.72, 2.72, 2.72, 2.72, 2.74, 2.74, 2.77, 2.8]}, "next_atom_beyond_those_A": 3.81, "Voronoi_volume_A3": 15.3}, "nearest_atom_to_that_site_now_A": 2.67, "Ru_to_that_A": 3.86, "over_the_lowest_form_eV": {"r²SCAN": 0.58}}, {"form": "F", "Ru": {"height_A": 2.02, "neighbours_A": {"Ir": [2.67, 2.69, 2.69, 2.7, 2.7, 2.71, 2.71, 2.71, 2.77, 2.79]}, "next_atom_beyond_those_A": 3.76, "Voronoi_volume_A3": 16.6, "from_the_nearest_Ir_site_A": 0.03, "Bader_charge_e": 0.37}, "emptiest_Ir_site_before_it_was_emptied": {"height_A": 2.01, "neighbours_A": {"Ir": [2.69, 2.69, 2.69, 2.72, 2.72, 2.72, 2.72, 2.74, 2.74, 2.77, 2.8]}, "next_atom_beyond_those_A": 3.81, "Voronoi_volume_A3": 15.3}, "nearest_atom_to_that_site_now_A": 2.66, "Ru_to_that_A": 2.71, "over_the_lowest_form_eV": {"r²SCAN": 0.59}}, {"form": "G", "Ru": {"height_A": 2.07, "neighbours_A": {"Ir": [2.67, 2.67, 2.67, 2.67, 2.69, 2.7, 2.71, 2.71, 2.72, 2.73]}, "next_atom_beyond_those_A": 3.82, "Voronoi_volume_A3": 16.2, "from_the_nearest_Ir_site_A": 0.07, "Bader_charge_e": 0.39}, "emptiest_Ir_site_before_it_was_emptied": {"height_A": 0.54, "neighbours_A": {"Ir": [2.62, 2.62, 2.67, 2.67, 2.69, 2.69, 2.69, 2.72, 2.72, 2.77]}, "next_atom_beyond_those_A": 3.5, "Voronoi_volume_A3": 15.2}, "nearest_atom_to_that_site_now_A": 2.56, "Ru_to_that_A": 2.83, "over_the_lowest_form_eV": {"r²SCAN": 0.62}}, {"form": "H", "Ru": {"height_A": 1.35, "neighbours_A": {"Ir": [2.54, 2.54, 2.63, 2.63, 2.7, 2.7, 2.75, 2.92]}, "next_atom_beyond_those_A": 3.64, "Voronoi_volume_A3": 18.4, "from_the_nearest_Ir_site_A": 1.53, "Bader_charge_e": 0.41}, "emptiest_Ir_site_before_it_was_emptied": {"height_A": 2.01, "neighbours_A": {"Ir": [2.69, 2.69, 2.69, 2.72, 2.72, 2.72, 2.72, 2.74, 2.74, 2.77, 2.8]}, "next_atom_beyond_those_A": 3.81, "Voronoi_volume_A3": 15.3}, "nearest_atom_to_that_site_now_A": 1.54, "Ru_to_that_A": 1.54, "over_the_lowest_form_eV": {"r²SCAN": 1.4}}, {"form": "I", "Ru": {"height_A": 0.53, "neighbours_A": {"Ir": [2.58, 2.62, 2.66, 2.66, 2.68, 2.69, 2.69, 2.69, 2.71, 2.72]}, "next_atom_beyond_those_A": 3.45, "Voronoi_volume_A3": 15.2, "from_the_nearest_Ir_site_A": 0.05, "Bader_charge_e": 0.38}, "emptiest_Ir_site_before_it_was_emptied": {"height_A": 2.01, "neighbours_A": {"Ir": [2.69, 2.69, 2.69, 2.72, 2.72, 2.72, 2.72, 2.74, 2.74, 2.77, 2.8]}, "next_atom_beyond_those_A": 3.81, "Voronoi_volume_A3": 15.3}, "nearest_atom_to_that_site_now_A": 1.54, "Ru_to_that_A": 2.78, "host_atoms_well_off_their_sites": 1, "over_the_lowest_form_eV": {"r²SCAN": 1.41}}], "lowest_form_over_the_lowest_state_of_Ru_here_eV": {"r²SCAN": 1.42, "PBEsol": 1.68, "RPBE": 1.36}, "main_hops": [{"hop": 1, "between_forms": ["G", "D"], "atoms_that_move_A": [["Ru", 2.83]], "Ru_at_the_top": {"height_A": 0.22, "neighbours_A": {"Ir": [2.57, 2.58, 2.63, 2.64, 2.67, 2.8, 2.83]}, "next_atom_beyond_those_A": 3.2, "Voronoi_volume_A3": 18.3, "Bader_charge_e": 0.46, "moment_muB": 1.25}, "top_over_its_two_ends_eV": {"r²SCAN": [0.74, 0.8]}, "top_over_the_lowest_form_eV": {"r²SCAN": 1.36}}, {"hop": 2, "between_forms": ["F", "H"], "atoms_that_move_A": [["Ru", 1.53]], "Ru_at_the_top": {"height_A": 1.62, "neighbours_A": {"Ir": [2.53, 2.53, 2.61, 2.68, 2.73, 2.97, 3.09, 3.11]}, "next_atom_beyond_those_A": 3.21, "Voronoi_volume_A3": 18.5, "Bader_charge_e": 0.49, "moment_muB": 1.4}, "top_over_its_two_ends_eV": {"r²SCAN": [1.17, 0.36]}, "top_over_the_lowest_form_eV": {"r²SCAN": 1.77}}, {"hop": 3, "between_forms": ["one that isn't listed", "one that isn't listed"], "atoms_that_move_A": [["Ir", 1.51]], "Ir_at_the_top": {"height_A": 1.64, "neighbours_A": {"Ir": [2.54, 2.54, 2.62, 2.68, 2.71, 2.98, 3.1, 3.16]}, "next_atom_beyond_those_A": 3.21, "Voronoi_volume_A3": 18.6, "Bader_charge_e": 0.06}, "top_over_the_lowest_form_eV": {"r²SCAN": 1.78}}, {"hop": 4, "between_forms": ["one that isn't listed", "one that isn't listed"], "atoms_that_move_A": [["Ir", 1.53]], "Ir_at_the_top": {"height_A": 1.64, "neighbours_A": {"Ir": [2.54, 2.54, 2.62, 2.68, 2.71, 2.98, 3.1, 3.16]}, "next_atom_beyond_those_A": 3.21, "Voronoi_volume_A3": 18.6, "Bader_charge_e": 0.06}, "top_over_the_lowest_form_eV": {"r²SCAN": 1.8}}, {"hop": 5, "between_forms": ["one that isn't listed", "one that isn't listed"], "atoms_that_move_A": [["Ir", 1.53]], "Ir_at_the_top": {"height_A": 1.64, "neighbours_A": {"Ir": [2.54, 2.54, 2.62, 2.68, 2.71]}, "next_atom_beyond_those_A": 2.99, "Voronoi_volume_A3": 18.6, "Bader_charge_e": 0.06}, "top_over_the_lowest_form_eV": {"r²SCAN": 1.8}}, {"hop": 6, "between_forms": ["one that isn't listed", "one that isn't listed"], "atoms_that_move_A": [["Ir", 1.53]], "Ir_at_the_top": {"height_A": 1.63, "neighbours_A": {"Ir": [2.53, 2.55, 2.68, 2.72, 2.96, 3.1, 3.12, 3.17], "Ru": [2.6]}, "next_atom_beyond_those_A": 3.24, "Voronoi_volume_A3": 18.5, "Bader_charge_e": 0.03}, "top_over_the_lowest_form_eV": {"r²SCAN": 1.81}}, {"hop": 7, "between_forms": ["E", "I"], "atoms_that_move_A": [["Ir", 1.54]], "Ir_at_the_top": {"height_A": 1.64, "neighbours_A": {"Ir": [2.53, 2.55, 2.62, 2.72], "Ru": [2.68]}, "next_atom_beyond_those_A": 3.0, "Voronoi_volume_A3": 18.5, "Bader_charge_e": 0.03}, "top_over_its_two_ends_eV": {"r²SCAN": [1.28, 0.45]}, "top_over_the_lowest_form_eV": {"r²SCAN": 1.86}}], "lowest_route_along_[1-10]": {"hops_in_a_repeat": 10, "repeat_A": {"[1-10]": 2.72, "[11-1]": 0.0}, "highest_hop": 5, "migration_barrier_eV": {"r²SCAN": 1.8, "PBEsol": 1.8, "RPBE": 1.6}}, "lowest_route_along_[11-1]": {"hops_in_a_repeat": 38, "repeat_A": {"[1-10]": 0.0, "[11-1]": 6.66}, "highest_hop": 7, "migration_barrier_eV": {"r²SCAN": 1.86, "PBEsol": 1.85, "RPBE": 1.66}}}, {"defect": "Ru as an interstitial, or on a site beside an interstitial Ir atom", "searched": {"PET-MAD": {"starts": 140, "forms": 49, "paths": 2053}, "r²SCAN": {"forms": 15, "paths": 9, "further_tops_looked_at": 34}}, "forms": [{"form": "A", "Ru": {"height_A": 1.68, "neighbours_A": {"Ir": [2.32, 2.49, 2.49, 2.52, 2.52, 2.72, 2.72, 2.75, 2.75, 2.77]}, "next_atom_beyond_those_A": 3.38, "Voronoi_volume_A3": 13.3, "from_the_nearest_Ir_site_A": 0.4, "Bader_charge_e": 0.35}, "Ir_atom_farthest_off_a_site": {"height_A": 0.28, "neighbours_A": {"Ru": [2.32], "Ir": [2.43, 2.43, 2.45, 2.46, 2.58, 2.61, 2.62]}, "next_atom_beyond_those_A": 3.3, "Voronoi_volume_A3": 13.0, "from_the_nearest_Ir_site_A": 1.92}, "Ru_to_that_A": 2.32, "host_atoms_well_off_their_sites": 1, "over_the_lowest_form_eV": {"r²SCAN": 0.0}}, {"form": "B", "Ru": {"height_A": 0.67, "neighbours_A": {"Ir": [2.32, 2.33, 2.4, 2.51, 2.52, 2.52, 2.52, 2.64, 2.83]}, "next_atom_beyond_those_A": 3.49, "Voronoi_volume_A3": 12.4, "from_the_nearest_Ir_site_A": 1.94, "Bader_charge_e": 0.32}, "over_the_lowest_form_eV": {"r²SCAN": 0.04}}, {"form": "C", "Ru": {"height_A": 0.32, "neighbours_A": {"Ir": [2.33, 2.41, 2.41, 2.42, 2.42, 2.56, 2.61, 2.61]}, "next_atom_beyond_those_A": 3.32, "Voronoi_volume_A3": 12.7, "from_the_nearest_Ir_site_A": 1.96, "Bader_charge_e": 0.35}, "over_the_lowest_form_eV": {"r²SCAN": 0.09}}, {"form": "D", "Ru": {"height_A": 0.66, "neighbours_A": {"Ir": [2.39, 2.45, 2.48, 2.51, 2.57, 2.71, 2.8, 2.9]}, "next_atom_beyond_those_A": 3.1, "Voronoi_volume_A3": 14.8, "from_the_nearest_Ir_site_A": 0.54, "Bader_charge_e": 0.39}, "Ir_atom_farthest_off_a_site": {"height_A": 0.26, "neighbours_A": {"Ir": [2.35, 2.44, 2.44, 2.49, 2.57, 2.61, 2.68], "Ru": [2.39]}, "next_atom_beyond_those_A": 3.23, "Voronoi_volume_A3": 13.1, "from_the_nearest_Ir_site_A": 1.88}, "Ru_to_that_A": 2.39, "host_atoms_well_off_their_sites": 1, "over_the_lowest_form_eV": {"r²SCAN": 0.13}}, {"form": "E", "Ru": {"height_A": 2.09, "neighbours_A": {"Ir": [2.5, 2.66, 2.66, 2.67, 2.69, 2.71, 2.74, 2.75, 2.81, 2.83, 2.88]}, "next_atom_beyond_those_A": 3.32, "Voronoi_volume_A3": 15.0, "from_the_nearest_Ir_site_A": 0.13, "Bader_charge_e": 0.37}, "Ir_atom_farthest_off_a_site": {"height_A": 0.28, "neighbours_A": {"Ir": [2.35, 2.43, 2.43, 2.46, 2.46, 2.57, 2.63, 2.63]}, "next_atom_beyond_those_A": 3.32, "Voronoi_volume_A3": 13.1, "from_the_nearest_Ir_site_A": 1.93}, "Ru_to_that_A": 4.31, "host_atoms_well_off_their_sites": 1, "over_the_lowest_form_eV": {"r²SCAN": 0.19}}, {"form": "F", "Ru": {"height_A": 2.1, "neighbours_A": {"Ir": [2.65, 2.67, 2.68, 2.69, 2.7, 2.71, 2.72, 2.72, 2.74, 2.79, 2.85]}, "next_atom_beyond_those_A": 3.84, "Voronoi_volume_A3": 15.2, "from_the_nearest_Ir_site_A": 0.1, "Bader_charge_e": 0.37}, "Ir_atom_farthest_off_a_site": {"height_A": 0.28, "neighbours_A": {"Ir": [2.35, 2.43, 2.43, 2.46, 2.46, 2.57, 2.63, 2.63]}, "next_atom_beyond_those_A": 3.32, "Voronoi_volume_A3": 13.1, "from_the_nearest_Ir_site_A": 1.94}, "Ru_to_that_A": 4.46, "host_atoms_well_off_their_sites": 1, "over_the_lowest_form_eV": {"r²SCAN": 0.26}}, {"form": "G", "Ru": {"height_A": 0.39, "neighbours_A": {"Ir": [2.52, 2.59, 2.62, 2.67, 2.67, 2.68, 2.71, 2.79, 2.8, 2.81, 3.21, 3.24]}, "next_atom_beyond_those_A": 3.75, "Voronoi_volume_A3": 15.1, "from_the_nearest_Ir_site_A": 0.27, "Bader_charge_e": 0.37}, "Ir_atom_farthest_off_a_site": {"height_A": 0.64, "neighbours_A": {"Ir": [2.36, 2.36, 2.4, 2.52, 2.53, 2.53, 2.65, 2.83], "Ru": [2.52]}, "next_atom_beyond_those_A": 3.48, "Voronoi_volume_A3": 12.6, "from_the_nearest_Ir_site_A": 1.97}, "Ru_to_that_A": 2.52, "host_atoms_well_off_their_sites": 1, "over_the_lowest_form_eV": {"r²SCAN": 0.4}}, {"form": "H", "Ru": {"height_A": 0.54, "neighbours_A": {"Ir": [2.65, 2.66, 2.67, 2.67, 2.68, 2.68, 2.69, 2.7, 2.74, 2.82]}, "next_atom_beyond_those_A": 3.31, "Voronoi_volume_A3": 15.3, "from_the_nearest_Ir_site_A": 0.06, "Bader_charge_e": 0.4}, "Ir_atom_farthest_off_a_site": {"height_A": 0.61, "neighbours_A": {"Ir": [2.36, 2.37, 2.4, 2.52, 2.52, 2.54, 2.55, 2.64, 2.9]}, "next_atom_beyond_those_A": 3.45, "Voronoi_volume_A3": 12.8, "from_the_nearest_Ir_site_A": 1.97}, "Ru_to_that_A": 4.53, "host_atoms_well_off_their_sites": 1, "over_the_lowest_form_eV": {"r²SCAN": 0.44}}], "lowest_form_over_the_lowest_state_of_Ru_here_eV": {"r²SCAN": 3.97, "PBEsol": 4.15, "RPBE": 3.65}, "main_hops": [{"hop": 1, "between_forms": ["G", "B"], "atoms_that_move_A": [["Ir", 2.16], ["Ru", 2.1]], "Ru_at_the_top": {"height_A": 0.13, "neighbours_A": {"Ir": [2.35, 2.41, 2.42, 2.58, 2.59, 2.64, 2.72]}, "next_atom_beyond_those_A": 3.05, "Voronoi_volume_A3": 14.4, "Bader_charge_e": 0.4}, "top_over_its_two_ends_eV": {"r²SCAN": [0.6, 0.95]}, "top_over_the_lowest_form_eV": {"r²SCAN": 0.99}}, {"hop": 2, "between_forms": ["one that isn't listed", "one that isn't listed"], "atoms_that_move_A": [["Ir", 2.11], ["Ir", 1.89]], "Ir_at_the_top": {"height_A": 0.63, "neighbours_A": {"Ir": [2.3, 2.39, 2.4, 2.54, 2.58, 2.59, 2.71, 2.87]}, "next_atom_beyond_those_A": 3.0, "Voronoi_volume_A3": 13.7, "Bader_charge_e": -0.0}, "top_over_the_lowest_form_eV": {"r²SCAN": 1.08}}, {"hop": 3, "between_forms": ["B", "F"], "atoms_that_move_A": [["Ir", 2.44], ["Ir", 2.18], ["Ru", 2.02]], "Ru_at_the_top": {"height_A": 1.25, "neighbours_A": {"Ir": [2.37, 2.45, 2.53, 2.55, 2.71, 2.73, 2.9]}, "next_atom_beyond_those_A": 3.03, "Voronoi_volume_A3": 15.4, "Bader_charge_e": 0.45, "moment_muB": 0.89}, "top_over_its_two_ends_eV": {"r²SCAN": [1.07, 0.86]}, "top_over_the_lowest_form_eV": {"r²SCAN": 1.12}}, {"hop": 4, "between_forms": ["E", "F"], "atoms_that_move_A": [["Ir", 2.13], ["Ir", 1.92]], "Ir_at_the_top": {"height_A": 0.62, "neighbours_A": {"Ir": [2.3, 2.38, 2.41, 2.54, 2.59, 2.6, 2.72, 2.84]}, "next_atom_beyond_those_A": 3.01, "Voronoi_volume_A3": 13.7, "Bader_charge_e": -0.0}, "top_over_its_two_ends_eV": {"r²SCAN": [1.01, 0.94]}, "top_over_the_lowest_form_eV": {"r²SCAN": 1.2}}, {"hop": 5, "between_forms": ["H", "G"], "atoms_that_move_A": [["Ir", 2.28], ["Ir", 1.96], ["Ir", 1.93]], "Ir_at_the_top": {"height_A": 2.3, "neighbours_A": {"Ir": [2.37, 2.42, 2.47, 2.47, 2.58, 2.67]}, "next_atom_beyond_those_A": 3.07, "Voronoi_volume_A3": 14.9, "Bader_charge_e": 0.03}, "top_over_its_two_ends_eV": {"r²SCAN": [0.78, 0.82]}, "top_over_the_lowest_form_eV": {"r²SCAN": 1.21}}, {"hop": 6, "between_forms": ["D", "H"], "atoms_that_move_A": [["Ir", 1.91], ["Ir", 1.8]], "Ir_at_the_top": {"height_A": 0.62, "neighbours_A": {"Ir": [2.3, 2.39, 2.4, 2.54, 2.58, 2.59, 2.72, 2.86]}, "next_atom_beyond_those_A": 2.99, "Voronoi_volume_A3": 13.6, "Bader_charge_e": -0.0}, "top_over_its_two_ends_eV": {"r²SCAN": [1.1, 0.79]}, "top_over_the_lowest_form_eV": {"r²SCAN": 1.23}}], "lowest_route_along_[1-10]": {"hops_in_a_repeat": 12, "repeat_A": {"[1-10]": 5.44, "[11-1]": 0.0}, "highest_hop": 4, "migration_barrier_eV": {"r²SCAN": 1.2, "PBEsol": 1.15, "RPBE": 1.05}}, "lowest_route_along_[11-1]": {"hops_in_a_repeat": 8, "repeat_A": {"[1-10]": 5.44, "[11-1]": 6.66}, "highest_hop": 6, "migration_barrier_eV": {"r²SCAN": 1.23, "PBEsol": 1.2, "RPBE": 1.08}}}], "result": {"in the perfect crystal": {"carried_in_r²SCAN_by": "Ru in place of Ir, with one Ir vacancy", "activation_energy_eV": {"r²SCAN": 4.42, "PBEsol": 4.9, "RPBE": 4.26}}, "along [1-10]": {"carried_in_r²SCAN_by": "Ru in place of Ir, with one Ir vacancy", "activation_energy_eV": {"r²SCAN": 3.23, "PBEsol": 3.48, "RPBE": 2.96}}, "along [11-1]": {"carried_in_r²SCAN_by": "Ru in place of Ir, with one Ir vacancy", "activation_energy_eV": {"r²SCAN": 3.29, "PBEsol": 3.54, "RPBE": 3.02}}, "segregation_energy_eV_negative_if_bound": {"r²SCAN": -0.01, "PBEsol": -0.01, "RPBE": -0.01}, "easiest_top_over_the_lowest_state_in_the_perfect_crystal_eV": {"r²SCAN": 3.22, "PBEsol": 3.48, "RPBE": 2.95}, "easiest_direction_less_the_perfect_crystal_eV": {"r²SCAN": -1.19, "PBEsol": -1.42, "RPBE": -1.29}, "agreement": "The methods agree on the sign. In r²SCAN, PBEsol and RPBE the activation energy is lower along the boundary. They span 0.23 eV, or 16% of the largest.", "with_the_segregation_energy_counted": {"about": "That difference plus the segregation energy is the change in the activation energy of the flux of Ru, while it's dilute and in equilibrium with the perfect crystal. A strongly bound one soon fills its sites, and then gains less.", "easiest_direction_less_the_perfect_crystal_eV": {"r²SCAN": -1.2, "PBEsol": -1.42, "RPBE": -1.3}, "agreement": "The methods agree on the sign. In r²SCAN, PBEsol and RPBE that flux has a lower activation energy along the boundary. They span 0.22 eV, or 15% of the largest."}, "log10_rates": {"about": "The common logarithm of (kT/h) exp(−E/kT), per second, with that activation energy as E. The prefactor is assumed, and entropies and correlation are left out, so it may be off by a few powers of ten.", "at_100_C": {"easiest direction": {"r²SCAN": -30.7, "PBEsol": -34.1, "RPBE": -27.1, "spread": 7.0}, "perfect crystal": {"r²SCAN": -46.8, "PBEsol": -53.3, "RPBE": -44.6, "spread": 8.7}}, "at_400_C": {"easiest direction": {"r²SCAN": -11.0, "PBEsol": -12.9, "RPBE": -9.0, "spread": 3.9}, "perfect crystal": {"r²SCAN": -19.9, "PBEsol": -23.5, "RPBE": -18.7, "spread": 4.8}}}}, "structures": {"of": "Ru in place of Ir, with one Ir vacancy, at the boundary, relaxed in r²SCAN", "cell_A": [[5.4376, 6.6597, 0.0], [-5.4376, 6.6597, 0.0], [0.0, 0.0, 25.5687]], "boundary_at_z_A": 12.78, "symbols": "Ir Ir Ir Ir Ir Ir Ir Ir Ir Ir Ir Ir Ir Ir Ir Ir Ir Ir Ir Ir Ir Ir Ir Ir Ir Ir Ir Ir Ir Ir Ir Ir Ir Ir Ir Ir Ir Ir Ir Ir Ir Ir Ir Ir Ir Ir Ir Ir Ir Ir Ir Ir Ir Ir Ir Ir Ir Ir Ir Ir Ir Ir Ir Ir Ir Ir Ir Ir Ir Ir Ir Ir Ir Ir Ir Ir Ir Ir Ir Ir Ir Ir Ir Ir Ir Ir Ir Ir Ir Ir Ir Ir Ir Ir Ir Ir Ir Ir Ir Ir Ir Ir Ir Ir Ir Ir Ir Ir Ir Ir Ir Ir Ir Ir Ir Ir Ir Ir Ir Ir Ir Ir Ir Ir Ir Ir Ru", "lowest_form_A": [[-0.68, 8.27, 0.54], [-2.04, 12.76, 1.37], [-2.04, 9.43, 24.2], [-0.68, 11.6, 25.03], [2.04, 1.61, 0.54], [0.68, 6.1, 1.37], [0.68, 2.77, 24.2], [2.04, 4.94, 25.03], [2.04, 8.27, 0.54], [0.68, 12.76, 1.37], [0.68, 9.43, 24.2], [2.04, 11.6, 25.03], [4.76, 8.27, 0.54], [3.4, 12.76, 1.37], [3.4, 9.43, 24.2], [4.76, 11.6, 25.03], [-0.68, 10.52, 2.04], [-2.04, 8.32, 2.85], [-0.68, 12.76, 3.7], [-2.04, 10.55, 4.41], [-0.68, 8.33, 5.23], [-2.04, 12.78, 6.04], [-0.68, 10.54, 6.76], [-2.04, 8.33, 7.58], [-0.69, 12.77, 8.39], [-0.69, 8.34, 9.93], [-2.04, 12.79, 10.75], [-0.68, 10.54, 11.4], [-2.04, 8.38, 12.22], [-2.04, 11.71, 13.3], [-0.68, 7.22, 14.14], [-2.04, 9.45, 14.77], [-0.68, 11.65, 15.6], [-2.04, 7.22, 16.46], [-0.68, 9.44, 17.16], [-2.04, 11.65, 17.98], [-0.68, 7.2, 18.8], [-2.04, 9.44, 19.52], [-0.68, 11.65, 20.34], [-2.04, 7.2, 21.16], [-0.68, 9.42, 21.86], [-2.04, 11.65, 22.72], [-0.68, 7.19, 23.55], [2.04, 3.86, 2.04], [0.68, 1.66, 2.84], [2.04, 6.1, 3.7], [0.67, 3.88, 4.4], [2.04, 1.67, 5.23], [0.68, 6.11, 6.05], [2.04, 3.88, 6.76], [0.67, 1.68, 7.57], [2.04, 6.11, 8.39], [0.68, 3.9, 9.08], [2.04, 1.68, 9.93], [0.68, 6.13, 10.74], [2.04, 3.88, 11.4], [0.68, 1.73, 12.22], [0.66, 5.04, 13.29], [2.04, 0.56, 14.14], [0.68, 2.79, 14.78], [2.03, 4.99, 15.6], [0.68, 0.56, 16.46], [2.04, 2.78, 17.16], [0.68, 4.99, 17.98], [2.04, 0.54, 18.8], [0.68, 2.78, 19.52], [2.04, 4.99, 20.34], [0.68, 0.55, 21.16], [2.04, 2.76, 21.86], [0.68, 4.99, 22.72], [2.04, 0.53, 23.55], [2.04, 10.52, 2.01], [0.68, 8.32, 2.84], [2.04, 12.75, 3.71], [0.68, 10.54, 4.4], [2.04, 8.33, 5.22], [0.68, 12.77, 6.05], [2.04, 10.53, 6.79], [0.69, 8.34, 7.57], [2.05, 12.74, 8.4], [0.68, 10.56, 9.08], [2.05, 8.35, 9.92], [0.68, 12.79, 10.74], [2.06, 10.58, 11.34], [0.68, 8.39, 12.22], [0.68, 11.7, 13.29], [2.03, 7.21, 14.13], [0.68, 9.45, 14.78], [2.04, 11.65, 15.6], [0.68, 7.22, 16.46], [2.04, 9.44, 17.16], [0.68, 11.65, 17.98], [2.04, 7.2, 18.8], [0.68, 9.44, 19.52], [2.04, 11.65, 20.34], [0.68, 7.2, 21.16], [2.04, 9.42, 21.86], [0.68, 11.65, 22.72], [2.04, 7.19, 23.55], [4.76, 10.52, 2.01], [3.4, 8.32, 2.85], [4.76, 12.75, 3.71], [3.4, 10.54, 4.41], [4.75, 8.33, 5.22], [3.4, 12.75, 6.06], [4.75, 10.53, 6.79], [3.4, 8.36, 7.59], [4.74, 12.74, 8.4], [4.74, 8.35, 9.92], [3.4, 12.78, 10.73], [4.73, 10.58, 11.34], [3.4, 8.41, 12.21], [3.4, 11.71, 13.28], [4.76, 7.21, 14.12], [3.4, 9.45, 14.78], [4.75, 11.65, 15.6], [3.4, 7.22, 16.46], [4.75, 9.44, 17.16], [3.4, 11.65, 17.98], [4.76, 7.2, 18.8], [3.4, 9.44, 19.52], [4.76, 11.65, 20.34], [3.4, 7.2, 21.16], [4.76, 9.42, 21.86], [3.4, 11.65, 22.72], [4.76, 7.19, 23.55], [-2.04, 10.56, 9.08]], "top_of_the_easiest_route_A": [[-0.68, 8.27, 0.54], [-2.04, 12.76, 1.37], [-2.04, 9.43, 24.2], [-0.68, 11.6, 25.03], [2.04, 1.61, 0.54], [0.68, 6.1, 1.37], [0.68, 2.77, 24.2], [2.04, 4.94, 25.03], [2.04, 8.27, 0.54], [0.68, 12.76, 1.37], [0.68, 9.43, 24.2], [2.04, 11.6, 25.03], [4.76, 8.27, 0.54], [3.4, 12.76, 1.37], [3.4, 9.43, 24.2], [4.76, 11.6, 25.03], [-0.68, 10.52, 2.02], [-2.04, 8.32, 2.84], [-0.69, 12.75, 3.7], [-2.05, 10.53, 4.4], [-0.69, 8.32, 5.22], [-2.05, 12.76, 6.05], [-0.69, 10.53, 6.76], [-2.05, 8.31, 7.58], [-0.7, 12.76, 8.41], [-2.05, 10.54, 9.11], [-0.7, 8.32, 9.96], [-0.7, 10.54, 11.42], [-2.06, 8.38, 12.26], [-2.05, 11.69, 13.35], [-0.67, 7.25, 14.17], [-2.02, 9.45, 14.83], [-0.67, 11.64, 15.64], [-2.04, 7.24, 16.48], [-0.68, 9.45, 17.2], [-2.04, 11.67, 17.99], [-0.67, 7.22, 18.82], [-2.04, 9.46, 19.53], [-0.68, 11.67, 20.36], [-2.04, 7.21, 21.17], [-0.68, 9.43, 21.85], [-2.04, 11.65, 22.73], [-0.68, 7.19, 23.56], [2.04, 3.86, 2.02], [0.68, 1.66, 2.85], [2.03, 6.09, 3.7], [0.68, 3.87, 4.4], [2.03, 1.66, 5.22], [0.67, 6.1, 6.04], [2.03, 3.87, 6.76], [0.67, 1.65, 7.58], [2.03, 6.1, 8.41], [0.67, 3.89, 9.11], [2.02, 1.66, 9.96], [0.67, 6.11, 10.79], [2.02, 3.88, 11.44], [0.63, 1.71, 12.28], [0.65, 5.02, 13.38], [2.02, 0.59, 14.17], [-1.22, 2.93, 14.43], [2.04, 4.98, 15.63], [0.68, 0.58, 16.47], [2.02, 2.78, 17.16], [0.68, 5.0, 17.99], [2.04, 0.56, 18.82], [0.68, 2.78, 19.52], [2.04, 5.0, 20.35], [0.68, 0.55, 21.16], [2.04, 2.77, 21.87], [0.68, 4.99, 22.72], [2.04, 0.53, 23.56], [2.04, 10.52, 2.02], [0.68, 8.32, 2.84], [2.03, 12.75, 3.7], [0.67, 10.53, 4.41], [2.03, 8.32, 5.23], [0.67, 12.76, 6.04], [2.03, 10.53, 6.76], [0.67, 8.32, 7.57], [2.02, 12.77, 8.4], [0.67, 10.55, 9.11], [2.02, 8.31, 9.95], [0.66, 12.78, 10.79], [2.04, 10.53, 11.42], [0.68, 8.38, 12.25], [0.69, 11.69, 13.34], [2.04, 7.22, 14.15], [0.7, 9.45, 14.81], [2.05, 11.64, 15.62], [0.71, 7.26, 16.48], [2.06, 9.45, 17.18], [0.68, 11.66, 17.99], [2.05, 7.22, 18.82], [0.69, 9.46, 19.52], [2.04, 11.66, 20.35], [0.68, 7.21, 21.17], [2.05, 9.43, 21.86], [0.68, 11.65, 22.73], [2.04, 7.19, 23.56], [4.76, 10.52, 2.02], [3.4, 8.32, 2.85], [4.75, 12.75, 3.7], [3.39, 10.53, 4.4], [4.75, 8.32, 5.23], [3.39, 12.77, 6.04], [4.75, 10.53, 6.76], [3.39, 8.31, 7.58], [4.75, 12.77, 8.4], [3.39, 10.55, 9.1], [4.74, 8.3, 9.94], [3.39, 12.78, 10.77], [4.74, 10.53, 11.44], [3.38, 8.32, 12.22], [3.38, 11.81, 13.31], [4.77, 7.13, 14.15], [4.76, 11.73, 15.69], [3.41, 7.25, 16.45], [4.77, 9.44, 17.08], [3.4, 11.65, 18.0], [4.76, 7.22, 18.81], [3.41, 9.44, 19.52], [4.76, 11.66, 20.35], [3.4, 7.21, 21.17], [4.76, 9.43, 21.87], [3.4, 11.65, 22.73], [4.76, 7.19, 23.56], [-2.06, 12.77, 10.75]]}, "notes_on_the_results": {"doubts": ["For Ru in place of Ir, with one Ir vacancy, in the perfect crystal: the final single point at its highest point in any direction is magnetic, which lowers it by 0.11 eV in r²SCAN, and it wasn't relaxed in that state."]}, "run_times": ["search for forms and paths on the learned potential PET-MAD, 28 runs (107 to 129 atoms): 2 to 4,686 s each on 8 vCPUs (AMD EPYC, AMD EPYC 9755, Intel Xeon).", "search for forms and paths on the learned potential PET-MAD, 3 runs (127 to 129 atoms): 44 to 4,681 s each on 16 vCPUs (AMD EPYC, AMD EPYC 9755, Intel Xeon).", "force constants on the learned potential PET-MAD, from which DFT's optimiser starts, 28 runs (127 to 129 atoms): 36 to 225 s each on 8 vCPUs (AMD EPYC, AMD EPYC 9755, Intel Xeon).", "r²SCAN relaxations of forms, paths and saddles in the DFT code, 36 runs (127 to 129 atoms): 13 to 183 s each on one H100.", "r²SCAN single point, with a search for lower electronic states, in the DFT code, 36 runs (107 to 129 atoms): 45 to 95 s each on one H100.", "PBEsol stresses of the perfect crystal, for its lattice, in the DFT code (1 atoms): 5 s on 16 vCPUs (AMD EPYC).", "PBEsol single point, with a search for lower electronic states, in the DFT code, 14 runs (127 to 129 atoms): 21 to 31 s each on one H100.", "RPBE stresses of the perfect crystal, for its lattice, in the DFT code (1 atoms): 5 s on 16 vCPUs (AMD EPYC).", "RPBE single point, with a search for lower electronic states, in the DFT code, 14 runs (127 to 129 atoms): 21 to 36 s each on one H100.", "r²SCAN single point, with a search for lower electronic states, in the DFT code, 2 runs (108 to 128 atoms): 49 to 52 s each on one H200.", "r²SCAN relaxations of forms, paths and saddles in the DFT code, 7 runs (107 to 108 atoms): 342 to 1,075 s each on 8 vCPUs (AMD EPYC 9755, Intel Xeon).", "r²SCAN single point, with a search for lower electronic states, in the DFT code (108 atoms): 365 s on 16 vCPUs (AMD EPYC).", "PBEsol single point, with a search for lower electronic states, in the DFT code, 5 runs (107 to 108 atoms): 206 to 505 s each on 8 vCPUs (AMD EPYC, AMD EPYC 9755).", "RPBE single point, with a search for lower electronic states, in the DFT code, 5 runs (107 to 108 atoms): 249 to 1,251 s each on 8 vCPUs (AMD EPYC, AMD EPYC 9755)."]}